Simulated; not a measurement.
{"formula": "RbKPdH2", "space_group": "I4mm", "property": "Bader charges", "method": {"name": "r²SCAN, with Bader's analysis of the density", "program": "our DFT code", "known_error": "In our tests on over 100 crystals, our DFT code's and VASP's mean charges of an element differed by 0.01 e in the median, and by about 0.3 e at most, in perchlorates, where our DFT code's match a calculation with all the electrons."}, "notes": ["A Bader charge is not an oxidation state: in a salt it's usually smaller, and in an alloy it also counts how the atoms share the space.", "Our own script averages the atoms' charges, and gives any maximum of the density on a bond between two like atoms of a non-metal or metalloid to those atoms.", "The remaining notes are on the crystal's structure and ground state.", "The gap in r²SCAN is typically 20 to 30% too narrow, by our tests."], "values": {"mean_charges_e": {"Rb": 0.75, "K": 0.78, "Pd": -0.53, "H": -0.5}, "mean_basin_volumes_Å3": {"Rb": 28.9, "K": 23.3, "Pd": 31.6, "H": 13.5}}, "structure": {"cell": {"a": 4.209, "c": 12.553}, "sites": [["Rb", "2a", 0, 0, 0], ["K", "2a", 0, 0, 0.2697], ["Pd", "2a", 0, 0, 0.6383], ["H", "2a", 0, 0, 0.5023], ["H", "2a", 0, 0, 0.7718]], "relaxed_in": "r²SCAN", "starting_structure": "a calculated one from the Open Quantum Materials Database"}, "ground_state": {"method": "r²SCAN", "program": "our DFT code", "energy_above_hull_meV_per_atom": 6, "magnetic_order": "none"}, "run_times": {"this_property": ["Our DFT code, r²SCAN single point with Bader charges (5 atoms, 400 k-points): 3 s on 4 vCPUs (AMD EPYC)."]}}